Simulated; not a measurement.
{"formula": "InAl3As4", "space_group": "P-43m", "property": "a dopant's or impurity's charge states, levels and formation energy", "of": {"defect": "Li on In's site"}, "series": ["Guests on In's site in InAl3As4 (P-43m)", "Li on In's site in different crystals"], "results": {"r²SCAN": {"method": {"name": "r²SCAN supercell at one k-point, searched from several starting structures in PBEsol, corrected for its size, and set against HSE06's band edges", "program": "VASP 6.6.1 for the supercells and the alignment of the band edges, and our DFT code for the host's permittivities, gap in HSE06 and competing phases, with our own scripts for the search, the relaxations and the size correction", "known_error": "As it's run here, against 16 measured levels of s and p elements on a site (12 in Si or Ge), this method was 0.09 eV off on average, or 7% of the gap (34% at worst), where guessing mid-gap is 31% off. That passed our mark. It gave no value for 2 more. The tests of the method as it's run here weren't blind: the calculation, and our rules for which values count, were refined after results on those cases had been seen, though nothing was fitted to them. Formation energies were checked only for 8 interstitial 3d metals in Si, and were 0.43 eV (16%) from measured ones on average, and mostly too low.", "formation_energies": "They are VASP's, all lowered by 0.02 eV, which is our DFT code's difference from it on single points at a charge of −2, each with its own elements. That is because VASP's PAW files here are lighter."}, "values": {"host_band_gap_in_HSE06_eV": 2.15, "stable_charges": [0, -1, -2], "further_charges_may_be_stable": true, "transition_levels": [{"charges": "0/-1", "above_valence_band_eV": null, "below_conduction_band_eV": null}, {"charges": "-1/-2", "above_valence_band_eV": 0.61, "below_conduction_band_eV": 1.54}], "formation_energy_with_fermi_level_at_valence_band_top_eV": {"0": null, "-1": 2.7, "-2": 3.3}, "formation_energy_with_fermi_level_in_mid_gap_eV": 1.15, "growth_for_these_energies": {"favours_the_defect": "most", "chemical_potentials_from_elements_at_0_K_eV": {"Li": -1.24, "In": -0.77}, "in_equilibrium_with": ["the phases into which the crystal would decompose, in its place", "solid LiAs₇ (structure by analogy)", "solid InAs from the Materials Project", "solid AlAs from the Materials Project", "solid Li₃AlAs₂ (structure from our own calculations)"]}, "unpaired_electrons": {"-1": 1, "-2": 0}}, "bader_charges": {"method": "Bader's partition of r²SCAN's density in our DFT code, on VASP's structures and spins, in units of e. They are usually much smaller than formal charges.", "by_the_cell's_charge": {"−1": {"guest": 0.86, "atom_that_it_replaces": 0.83, "nearest_neighbours": [{"element": "As", "count": 4, "mean_charge": -1.94, "in_the_perfect_crystal": -1.78}]}, "−2": {"guest": 0.85, "atom_that_it_replaces": 0.83, "nearest_neighbours": [{"element": "As", "count": 4, "mean_charge": -2.05, "in_the_perfect_crystal": -1.78}]}}}, "second_code": {"method": "Our DFT code repeated the stable states in r²SCAN as single points on VASP's structures and spins, with its own PAW files and its own energies of the elements. It then searched each for a lower electronic state, with the spin free and the atoms held. The structures, the band edges, any change in a larger supercell and any hydrogen-like estimate are taken from the first calculation, so those aren't checked.", "levels_above_valence_band": {"(−1/−2)": {"VASP_eV": 0.61, "dft_eV": 0.59, "difference_as_percent_of_the_gap": -0.6}}, "formation_energy_from_the_elements_in_mid_gap": {"VASP_eV": 0.71, "dft_eV": 0.69, "difference_as_percent": -2.8}, "search_by_charge": {"−1": "It found no state more than 0.05 eV lower.", "−2": "It found no state more than 0.05 eV lower."}}, "g0w0": {"method": "Our DFT code ran G₀W₀ from r²SCAN, without spin–orbit coupling, on the host's own cell, with a k-mesh of 3×3×3, and on the defect's closed shells, with the supercell's 48 sites and one k-point. A closed shell's quasiparticle gives the level with the atoms held, and our own code corrects that for the cell's size, taking its charge as a point. VASP's energy of the relaxation that follows is added where an electron leaves, and subtracted where one arrives. A level that takes several electrons at once is the mean of its steps. These levels weren't converged in the cell's size or checked against measurements, and a d or f level can depend strongly on the functional from which G₀W₀ starts.", "host's_gap_eV": 2.34, "levels": {"(−1/−2)": {"r²SCAN's_level_as_percent_of_HSE06's_gap": 28, "G₀W₀'s_level_above_its_valence_band_eV": 0.62, "as_percent_of_its_gap": 27, "steps": [{"from_charge": -2, "to_charge": -1, "G₀W₀'s_level_with_the_atoms_held_eV": 0.47, "r²SCAN's_relaxation_energy_eV": 0.15}]}}}}, "HSE06": {"method": {"name": "HSE06 supercell at one k-point, with the atoms relaxed from where r²SCAN left them after a search in PBEsol, and corrected for its size", "program": "Our DFT code, after the semilocal runs in VASP 6.6.1, with our own scripts for the search, the relaxations and the size correction", "known_error": "As it's run here, against 18 measured levels of s and p elements on a site (13 in Si or Ge), this method was 0.08 eV off on average, or 9% of the gap (36% at worst), and mostly too high, where guessing mid-gap is 32% off. That passed our mark. The tests of the method as it's run here weren't blind: the calculation, and our rules for which values count, were refined after results on those cases had been seen, though nothing was fitted to them."}, "values": {"host_band_gap_eV": 2.15, "stable_charges": [0, -1, -2], "transition_levels": [{"charges": "0/-1", "above_valence_band_eV": 0.25, "below_conduction_band_eV": 1.9, "doubt": "Its hole may be widely spread, which in so small a cell makes it too deep"}, {"charges": "-1/-2", "above_valence_band_eV": 0.56, "below_conduction_band_eV": 1.59}]}}, "DD-RSH-CAM": {"method": {"name": "DD-RSH-CAM supercell at one k-point, with the atoms relaxed from where r²SCAN left them after a search in PBEsol, and corrected for its size", "program": "Our DFT code, after the semilocal runs in VASP 6.6.1, with our own scripts for the search, the relaxations and the size correction", "known_error": "As it's run here, against 16 measured levels of s and p elements on a site (13 in Si or Ge), this method was 0.10 eV off on average, or 10% of the gap (42% at worst), and mostly too high, where guessing mid-gap is 31% off. That passed our mark. It gave no value for 2 more. The tests of the method as it's run here weren't blind: the calculation, and our rules for which values count, were refined after results on those cases had been seen, though nothing was fitted to them."}, "values": {"host_band_gap_eV": 2.26, "stable_charges": [0, -1, -2], "transition_levels": [{"charges": "0/-1", "above_valence_band_eV": 0.33, "below_conduction_band_eV": 1.93, "doubt": "Its hole may be widely spread, which in so small a cell makes it too deep"}, {"charges": "-1/-2", "above_valence_band_eV": 0.64, "below_conduction_band_eV": 1.62}], "capture_of_a_carrier": {"charge_before": -1, "captures": "electron", "zero_phonon_line_eV": 1.62, "relaxation_energy_eV": 0.35, "mean_phonon_energy_meV": 33, "huang_rhys_factor": 10.6, "classical_barrier_to_nonradiative_capture_eV": 1.17, "emission_peak_if_radiative_eV": 1.27, "emission_width_at_300_K_eV": 0.34}}}}, "formation_energy_from_the_elements_in_mid_gap": {"about": "The guest comes from its element at 0 K, and any atom that it replaces returns to its own, so no compound limits their chemical potentials. The Fermi level is in the middle of HSE06's gap, and each method has its own lowest charge there. The elements have r²SCAN's structures and magnetic orders in each method, but for weak moments and moves worth under 0.05 eV, and any change that r²SCAN found in a larger supercell is added in each. Unless it's noted otherwise, the r²SCAN and rev-vdW-DF2 values are VASP's, shifted by our DFT code's difference from it on single points in r²SCAN. The HSE06 value comes from the same code and supercells as its levels, with no dispersion forces. The rev-vdW-DF2 value comes from single points in VASP on r²SCAN's structures and spins, at each charge within 0.5 eV of the lowest in r²SCAN. HSE06's and rev-vdW-DF2's formation energies haven't been checked against measurements.", "r²SCAN": {"program": "VASP, shifted towards our DFT code", "charge": -2, "energy_eV": 0.69}, "HSE06": {"program": "our DFT code", "charge": -2, "energy_eV": 0.71, "by_charge_with_fermi_level_at_valence_band_top_eV": {"0": 2.06, "−1": 2.31, "−2": 2.87}}, "rev-vdW-DF2": {"program": "VASP, shifted towards our DFT code", "charge": -2, "energy_eV": 0.29}, "agreement": {"on_the_sign": "they agree", "spread_eV": 0.42, "spread_as_percent_of_the_mean_size": 75}}, "explaining_quantities": {"about": "These are for the first supercell, and the charges that came out stable, except those whose energy is only an estimate. Each functional relaxes from the last one's structure, and stops once it's predicted to gain under 8 meV more (16 in r²SCAN, after its first step), so distances may be a few hundredths of an Å off its own minimum, or still the last one's. One k-point can split bonds that should be equal, by as much as 6% for a soft centre in a narrow gap, and so a splitting of that size doesn't show a real distortion. A guest's move off its site may be false too. Orbitals are Kohn–Sham ones at the supercell's one k-point, which misses the band edges, and count from that functional's own valence-band top with no correction for the cell's charge, so they aren't transition levels. The nearest atoms needn't all be bonded.", "host_band_edges_on_r²SCAN's_structure_with_the_mean_potentials_aligned": {"r²SCAN": {"valence_band_top_eV": 0.0, "conduction_band_bottom_eV": 1.87}, "HSE06": {"valence_band_top_eV": -0.21, "conduction_band_bottom_eV": 1.94}}, "host_static_permittivity_in_r²SCAN_principal_values": [11.2, 11.2, 11.2], "r²SCAN": {"moments_and_shares": "within VASP's atomic spheres", "nearest_atoms_of_the_replaced_atom_Å": {"As": [2.61, 2.61, 2.61, 2.61]}, "by_charge": {"-1": {"nearest_atoms_Å": {"As": [2.46, 2.48, 2.49, 2.58]}, "guest_off_its_site_Å": 0.03, "largest_move_of_a_host_atom_Å": 0.15, "the_cell's_moment_μB": 1, "moment_on_the_guest_μB": 0.02, "highest_filled_orbital": {"eV": -0.08, "percent_on_the_guest": 4}, "lowest_empty_orbital": {"eV": 0.08, "percent_on_the_guest": 4}}, "-2": {"nearest_atoms_Å": {"As": [2.46, 2.46, 2.46, 2.46]}, "guest_off_its_site_Å": 0.01, "largest_move_of_a_host_atom_Å": 0.15, "the_cell's_moment_μB": 0, "highest_filled_orbital": {"eV": -0.01, "percent_on_the_guest": 5}, "lowest_empty_orbital": {"eV": 2.36, "percent_on_the_guest": 0}}}}, "HSE06": {"moments_and_shares": "Hirshfeld's and Voronoi's, in our DFT code", "nearest_atoms_of_the_replaced_atom_Å": {"As": [2.6, 2.6, 2.6, 2.6]}, "by_charge": {"0": {"nearest_atoms_Å": {"As": [2.45, 2.47, 2.69, 2.7]}, "guest_off_its_site_Å": 0.05, "largest_move_of_a_host_atom_Å": 0.18, "the_cell's_moment_μB": 2, "moment_on_the_guest_μB": 0.09, "highest_filled_orbital": {"eV": -0.3, "percent_on_the_guest": 7}, "lowest_empty_orbital": {"eV": 0.55, "percent_on_the_guest": 10}}, "-1": {"nearest_atoms_Å": {"As": [2.44, 2.46, 2.49, 2.69]}, "guest_off_its_site_Å": 0.06, "largest_move_of_a_host_atom_Å": 0.17, "the_cell's_moment_μB": 1, "moment_on_the_guest_μB": 0.04, "highest_filled_orbital": {"eV": -0.18, "percent_on_the_guest": 7}, "lowest_empty_orbital": {"eV": 0.65, "percent_on_the_guest": 9}}, "-2": {"nearest_atoms_Å": {"As": [2.46, 2.46, 2.46, 2.46]}, "guest_off_its_site_Å": 0.01, "largest_move_of_a_host_atom_Å": 0.15, "the_cell's_moment_μB": 0, "highest_filled_orbital": {"eV": -0.09, "percent_on_the_guest": 7}, "lowest_empty_orbital": {"eV": 2.65, "percent_on_the_guest": 1}}}}, "DD-RSH-CAM": {"moments_and_shares": "Hirshfeld's and Voronoi's, in our DFT code", "nearest_atoms_of_the_replaced_atom_Å": {"As": [2.61, 2.61, 2.61, 2.61]}, "by_charge": {"0": {"nearest_atoms_Å": {"As": [2.44, 2.46, 2.68, 2.69]}, "guest_off_its_site_Å": 0.05, "largest_move_of_a_host_atom_Å": 0.2, "the_cell's_moment_μB": 2, "moment_on_the_guest_μB": 0.09, "highest_filled_orbital": {"eV": -0.3, "percent_on_the_guest": 7}, "lowest_empty_orbital": {"eV": 0.67, "percent_on_the_guest": 10}}, "-1": {"nearest_atoms_Å": {"As": [2.43, 2.45, 2.48, 2.67]}, "guest_off_its_site_Å": 0.04, "largest_move_of_a_host_atom_Å": 0.17, "the_cell's_moment_μB": 1, "moment_on_the_guest_μB": 0.04, "highest_filled_orbital": {"eV": -0.16, "percent_on_the_guest": 7}, "lowest_empty_orbital": {"eV": 0.7, "percent_on_the_guest": 9}}, "-2": {"no_atom_moved_in_this_functional": true, "nearest_atoms_Å": {"As": [2.46, 2.46, 2.46, 2.46]}, "guest_off_its_site_Å": 0.01, "largest_move_of_a_host_atom_Å": 0.15, "the_cell's_moment_μB": 0, "highest_filled_orbital": {"eV": -0.07, "percent_on_the_guest": 8}, "lowest_empty_orbital": {"eV": 2.75, "percent_on_the_guest": 1}}}}}, "structure": {"host": {"relaxed_in": "r²SCAN", "relaxed_by": "our DFT code", "cell": {"a": 5.781}, "sites": [["In", "1a", 0, 0, 0], ["Al", "3c", 0, 0.5, 0.5], ["As", "4e", 0.2605, 0.2605, 0.2605]], "starting_structure": "an ordered model of a disordered alloy, made by putting other elements into a structure from the Materials Project or the Crystallography Open Database and relaxing it with the learned potential PET-OMat"}, "defect_in_r²SCAN": {"supercell_vectors_Å": [[-5.781, -5.781, 5.781], [-5.781, 5.781, 5.781], [-5.781, 0.0, -11.561]], "the_16_nearest_atoms_from_the_guest_by_charge_Å": {"-1": [["As", -1.44, -1.39, 1.43], ["As", -1.42, 1.41, -1.47], ["As", 1.47, 1.41, 1.42], ["As", 1.51, -1.43, -1.52], ["Al", -0.04, -2.82, 2.84], ["Al", 0.03, 2.84, 2.82], ["Al", -2.83, 2.84, -0.05], ["Al", -2.85, -2.82, 0.03], ["Al", 2.86, 2.85, 0.01], ["Al", 2.87, -2.84, -0.01], ["Al", -0.02, 2.85, -2.87], ["Al", -0.01, -2.84, -2.89], ["Al", -2.87, -0.03, 2.86], ["Al", 2.88, 0.05, 2.86], ["Al", -2.86, 0.05, -2.89], ["Al", 2.91, 0.02, -2.92]], "-2": [["As", 1.42, 1.42, 1.42], ["As", -1.42, 1.42, -1.42], ["As", 1.41, -1.43, -1.42], ["As", -1.41, -1.43, 1.42], ["Al", 0.03, 2.84, 2.84], ["Al", 2.84, 2.84, 0.04], ["Al", -2.84, 2.84, -0.04], ["Al", -0.04, 2.84, -2.84], ["Al", 2.84, 0.05, 2.84], ["Al", -2.84, 0.05, -2.85], ["Al", -2.84, -0.06, 2.84], ["Al", 2.84, -0.06, -2.85], ["Al", 2.84, -2.87, -0.06], ["Al", -2.84, -2.87, 0.06], ["Al", -0.06, -2.87, 2.85], ["Al", 0.06, -2.87, -2.85]]}}}, "notes": {"on all the methods": ["Charges from +2 to −2 were calculated, in a supercell of 48 atoms whose images lie 10.0 Å apart. There, at one mean-value k-point, away from Γ, VASP relaxed 40 defect structures with PBEsol, and then, with r²SCAN, the best at each charge that the defect held. A relaxation stops, often at its first step in the second functional, once it is predicted to gain under 4 meV more in the first or 8 meV in the second (16 after its first step), and that gain is counted. One that runs out of steps may have up to 50 meV left. The size correction (after Kumagai and Oba) uses a static permittivity of 11.2. Of the structures in PBEsol, 24 began from random distortions, at charges of +1, 0, −1 and −2. Where PBEsol left other forms near the best there, the lowest few were relaxed in r²SCAN too. That stage found no clearly lower state that is counted.", "With r²SCAN, VASP also ran the states that are stable or nearly so in a larger supercell, of 96 atoms whose images lie 14.2 Å apart, but at a charge of −1, a carrier that was held in the first cell didn't stay localised there by our test, which can be too strict. So they all keep the first cell's energies, of which that state's is less sure than usual.", "Only the nearest neighbours are listed, so longer bonds may be left out.", "Every value leaves out spin–orbit coupling, which in r²SCAN narrows the host's gap by 0.10 eV (5%).", "The host was relaxed with its symmetry kept. On a coarser k-mesh that both codes took, VASP's gap with the supercell's PAW files differs from our DFT code's in HSE06 by +0.001 eV (+0.0%), and in DD-RSH-CAM by +0.015 eV (+0.7%).", "DD-RSH-CAM's share of exact exchange comes from the electronic permittivity in r²SCAN, and wasn't made self-consistent. Fitted to the screening in the random-phase approximation on r²SCAN's bands, its inverse range is 1.19 Å⁻¹.", "The search can still miss a lower structure. In 91 settled defects of a random sample, twelve further random starting structures at each charge that they held lowered the least energy at some Fermi level by over 0.1 eV in 11, in r²SCAN's first supercell. The median of those falls was 0.4 eV (17% of the gap), and the largest 1.9 eV. Counting unstable charges too, 27 of 424 states fell by over 0.1 eV. This record's values include no such further random structures.", "To scale any error here, 0.1 eV is 4.6% of this crystal's gap in HSE06. The tests and other runs of ours that the methods' notes cite mostly used earlier builds of the programs."], "on r²SCAN": ["Aligned by the mean electrostatic potential, HSE06's valence-band top lies 0.21 eV below r²SCAN's, and its conduction-band bottom 0.07 eV above r²SCAN's, whose gap is 1.87 eV with the supercell's settings. Unless it is said below, a deep level stays put while those edges move, so its depth changes by that edge's shift.", "The level (0/−1) isn't given: a further hole may well be held like the one before it, but this method can't show how deeply. It isn't known whether the defect can turn positive.", "At a charge of −2, it has 4 As at 2.46 Å, where In had 4 As at 2.61 Å. At a charge of −1, with one unpaired electron and 35% of the atoms' spin on one As, it has 4 As at 2.46 to 2.58 Å, where In had 4 As at 2.61 Å.", "These energies put the crystal 11 meV per atom above its competing phases of other formulas, which is within the functional's error, so it is taken as level with them, which narrows the chemical potentials' range or fixes them.", "The following capture's numbers are only for information, and aren't settled, since a carrier didn't stay localised in the larger supercell. At a charge of −1 the defect can capture an electron from the conduction-band bottom, which frees 1.54 eV. The atoms then move, by 2.0 amu^½ Å in mass-weighted distance, and give 0.18 eV to phonons, so the emission peaks at 1.36 eV. Of that relaxation, 0.05 eV is the correction for the cell's size, mostly for the ions' polarisation beyond it. The motion and its forces are only those within the cell. By the forces that set off that motion, the phonons' mean energy is 33 meV, and so the Huang–Rhys factor is 5.6. That makes the band 0.18 eV wide at half its height in the cold, and 0.24 eV at 300 K. The two states' parabolas cross 2.5 eV up, which is the classical barrier to capture without light. Any error in HSE06's gap passes into these energies.", "These further numbers aren't settled. By r²SCAN's own states, at +1, 0, −1 and −2, (0/−1) lies 0.08 eV inside the valence band. A carrier in a wide orbital is counted from its band edge there, and moves with it from r²SCAN to HSE06. The energy of so spread a hole depends on the cell. At its one k-point, the perfect crystal's highest filled level lies 0.44 eV below the valence-band top.", "These numbers aren't settled, and are only for information. With the Fermi level at the valence-band top, the formation energy came out at 2.61 eV or less at a charge of 0. A bound isn't a run's energy, but that of the next charge with a weakly bound carrier added.", "With the Fermi level at the valence-band top, the formation energy is 2.88 eV at a charge of +1. By these runs that charge is never stable, and in a larger cell the defect may not keep it.", "With the Fermi level less than 0.50 eV below the conduction-band bottom its energy is below zero, so it would form until it had pushed the Fermi level back.", "The chemical potentials rest on energies at 0 K in r²SCAN, by our DFT code, of the elements, the host and any competing phases, each relaxed within its symmetry and searched for lower magnetic states in small cells. Those phases were picked from lists of known and predicted crystals by earlier calculations and learned potentials' estimates, so one may have been missed. Unmeasured cells that seem to be only the host with a little of the guest weren't counted.", "The potentials depend on a compound of which our lists have no measured structure. If it isn't really so stable, the defect would usually cost less."], "on HSE06": ["Our DFT code then relaxed the perfect cell and five of the defect's structures in HSE06, on the same lattice. The perfect cell's atoms moved by up to 0.01 Å, which gained 0.00 eV, and the defect's structures were given the same moves beforehand. The valence-band top and the gap of 2.15 eV are HSE06's by our DFT code for the crystal's own cell, whose atoms were relaxed likewise, but on a k-mesh and with its symmetry kept. That hardly changed the gap.", "A carrier that is widely spread in r²SCAN isn't shown to be localised in the hybrid. In so small a cell such a hole's exchange with itself and the size correction tend to make its level too deep, and it may really be shallow.", "At each structure's end our DFT code searched for a lower electronic state, with the net spin free. The atoms were held in that search, so it can miss a state that is lower only once they have moved. At a charge of +1 the state that counts is that search's, with three unpaired electrons, and lies 0.04 eV below the state with one unpaired electron from which the search began, which is part of its gain on relaxing.", "No positive state was found to be stable in the gap (though the crossing (+1/0) lies only 0.17 eV inside the valence band).", "Counting from the valence-band top, the study from r²SCAN's energies, in the same gap, has (0/−1) not settled; (−1/−2) at 0.61 eV.", "At a charge of −2, it has 4 As at 2.46 Å, where In had 4 As at 2.60 Å. At a charge of −1, with one unpaired electron and 55% of the atoms' spin on one As, it has 4 As at 2.44 to 2.69 Å, where In had 4 As at 2.60 Å. At a charge of 0, with two unpaired electrons and 54% of the atoms' spin on two As, it has 4 As at 2.45 to 2.70 Å, where In had 4 As at 2.60 Å.", "The defect's own relaxation in HSE06 gained 0.05 eV at +1, 0.04 eV at 0, 0.06 eV at −1 and 0.01 eV at −2.", "Of that relaxation, 0.07 eV is the correction for the cell's size, mostly for the ions' polarisation beyond it. The motion and its forces are only those within the cell. By the forces that set off that motion, the phonons' mean energy is 32 meV, and so the Huang–Rhys factor is 14. That makes the band 0.28 eV wide at half its height in the cold, and 0.37 eV at 300 K. The two states' parabolas cross 0.77 eV up, which is the classical barrier to capture without light. Any error in HSE06's gap passes into these energies. Stiff modes rule the phonons' mean energy, so the Huang–Rhys factor is a lower bound. This hybrid's light, as it's calculated here, wasn't checked against measurement. In r²SCAN a carrier at a charge of −1 didn't stay localised in the larger supercell. The hybrid wasn't run there, so the first cell's small size may be what holds its own, and this capture's numbers are less sure.", "The search can miss holes that are trapped on separate anions, and the hybrid was given a further start for them only where its notes say so, on one choice of atoms. So a state with several holes may lie lower than any here, by some tenths of an eV or more, which would move or add levels on the valence band's side."], "on DD-RSH-CAM": ["Our DFT code then relaxed the perfect cell and five of the defect's structures in DD-RSH-CAM, on the same lattice. The perfect cell's atoms hardly moved. The valence-band top and the gap of 2.26 eV are DD-RSH-CAM's by our DFT code for the crystal's own cell, whose atoms were relaxed likewise, but on a k-mesh and with its symmetry kept. That hardly changed the gap. DD-RSH-CAM's share of exact exchange falls from 100% at short range to 11% at long range, which is the inverse of the crystal's electronic permittivity, and is half way between at 0.4 Å.", "A carrier that is widely spread in r²SCAN isn't shown to be localised in the hybrid. In so small a cell such a hole's exchange with itself and the size correction tend to make its level too deep, and it may really be shallow.", "At each structure's end our DFT code searched for a lower electronic state, with the net spin free. The atoms were held in that search, so it can miss a state that is lower only once they have moved. At a charge of +1 the state that counts is that search's, with three unpaired electrons, and lies 0.04 eV below the state with one unpaired electron from which the search began, which is part of its gain on relaxing.", "As the Fermi level rises through the gap, the defect's charge goes from 0 to −1, then −2. (0/−1) lies 0.33 eV above the valence-band top and 1.93 eV below the conduction-band bottom. (−1/−2) lies 0.64 eV above the valence-band top and 1.62 eV below the conduction-band bottom. No positive state was found to be stable in the gap (though the crossing (+1/0) lies only 0.08 eV inside the valence band).", "Counting from the valence-band top, the study from r²SCAN's energies, in HSE06's gap of 2.2 eV, has (0/−1) not settled; (−1/−2) at 0.61 eV. That puts (−1/−2) 1.54 eV below HSE06's conduction-band bottom.", "At a charge of −2, it has 4 As at 2.46 Å, where In had 4 As at 2.61 Å. At a charge of −1, with one unpaired electron and 52% of the atoms' spin on one As, it has 4 As at 2.43 to 2.67 Å, where In had 4 As at 2.61 Å. At a charge of 0, with two unpaired electrons and 53% of the atoms' spin on two As, it has 4 As at 2.44 to 2.69 Å, where In had 4 As at 2.61 Å.", "The defect's own relaxation in DD-RSH-CAM gained 0.05 eV at +1, 0.03 eV at 0, 0.04 eV at −1 and 0.00 eV at −2.", "At a charge of −1 the defect can capture an electron from the conduction-band bottom, which frees 1.62 eV. The atoms then move, by 2.6 amu^½ Å in mass-weighted distance, and give 0.35 eV to phonons, so the emission peaks at 1.27 eV. Of that relaxation, 0.06 eV is the correction for the cell's size, mostly for the ions' polarisation beyond it. The motion and its forces are only those within the cell. By the forces that set off that motion, the phonons' mean energy is 33 meV, and so the Huang–Rhys factor is 11. That makes the band 0.25 eV wide at half its height in the cold, and 0.34 eV at 300 K. The two states' parabolas cross 1.2 eV up, which is the classical barrier to capture without light. Any error in DD-RSH-CAM's gap passes into these energies. Stiff modes rule the phonons' mean energy, so the Huang–Rhys factor is a lower bound. This hybrid's light, as it's calculated here, wasn't checked against measurement. In r²SCAN a carrier at a charge of −1 didn't stay localised in the larger supercell. The hybrid wasn't run there, so the first cell's small size may be what holds its own, and this capture's numbers are less sure.", "The search can miss holes that are trapped on separate anions, and the hybrid was given a further start for them only where its notes say so, on one choice of atoms. So a state with several holes may lie lower than any here, by some tenths of an eV or more, which would move or add levels on the valence band's side."]}, "run_times": ["HSE06 single point, with a search for lower states, in our DFT code, 2 runs (48 atoms): 112 to 124 s each on 8 vCPUs (AMD EPYC, Intel Xeon).", "HSE06 relaxation, with a search for lower states, in our DFT code, 6 runs (48 atoms): 80 to 1,252 s each on 8 vCPUs (AMD EPYC, Intel Xeon).", "HSE06 band edges of the host in our DFT code, 2 runs (8 atoms): 7 to 12 s each on 16 vCPUs (AMD EPYC).", "HSE06 relaxation of the host's own cell in our DFT code (8 atoms): 13 s on 8 vCPUs (AMD EPYC).", "DD-RSH-CAM single point, with a search for lower states, in our DFT code, 2 runs (48 atoms): 79 to 121 s each on 8 vCPUs (AMD EPYC, Intel Xeon).", "DD-RSH-CAM relaxation, with a search for lower states, in our DFT code, 6 runs (48 atoms): 56 to 851 s each on 8 vCPUs (AMD EPYC).", "DD-RSH-CAM band edges of the host in our DFT code, 2 runs (8 atoms): 8 to 15 s each on 16 vCPUs (AMD EPYC).", "DD-RSH-CAM relaxation of the host's own cell in our DFT code (8 atoms): 19 s on 8 vCPUs (AMD EPYC).", "HSE06 single point of a reference in our DFT code, 2 runs (1 atoms): 7 to 15 s each on 8 vCPUs (AMD EPYC).", "r²SCAN single point, with a search for lower states, in our DFT code, 3 runs (48 atoms): 37 to 93 s each on 8 vCPUs (AMD EPYC, Intel Xeon).", "r²SCAN single point of a reference in our DFT code, 2 runs (1 atoms): 3 s each on 8 vCPUs (AMD EPYC).", "G₀W₀ of the host in our DFT code (8 atoms): 47 s on 16 vCPUs (Intel Xeon).", "G₀W₀ of a doped supercell in our DFT code (48 atoms): 157 s on 16 vCPUs (Intel Xeon)."]}